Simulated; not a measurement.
{"formula": "ScZr14Ta", "space_group": "Amm2", "property": "electric field gradients and quadrupole couplings", "method": {"name": "r²SCAN", "program": "dft", "known_error": "In our tests on 74 crystals, 83 quadrupole couplings of various elements lay typically 10% from the measured ones, and within 25% four times in five, though small ones can be far off."}, "notes": ["The gradients are for atoms at rest. Vzz is the tensor's principal value of largest size. A coupling is the size of eQVzz/h, for the isotope's tabulated quadrupole moment Q (Stone, IAEA, INDC(NDS)-0833, 2021). A site's number counts its element's sites in the structure's order.", "Spin–orbit coupling is left out, which can move the gradients at and beside Ta. In our tests it moved some heavy elements' by next to nothing, and Bi's in Bi₂Se₃ by over half."], "caution": "Some of these results are doubtful; see the notes after them.", "structure": {"cell": {"a": 9.685, "b": 7.903, "c": 9.656}, "sites": [["Sc", "2a", 0, 0, 0], ["Zr", "2b", 0.5, 0, 0.006], ["Zr", "2b", 0.5, 0, 0.5647], ["Zr", "4c", 0.2287, 0, 0.2309], ["Zr", "4c", 0.2702, 0, 0.7762], ["Zr", "4d", 0, 0.2117, 0.7247], ["Zr", "4e", 0.5, 0.2074, 0.2797], ["Zr", "8f", 0.2448, 0.2143, 0.5027], ["Ta", "2a", 0, 0, 0.4406]], "relaxed_in": "r²SCAN", "starting_structure": "a calculated one from the Alexandria database"}, "values": {"sites": {"Sc": {"Vzz_1e21_V_per_m2": -0.89, "asymmetry": 0.19, "Vzz_axis": "along a", "isotope": "45Sc", "quadrupole_coupling_size_MHz": 4.75, "highest_NQR_line_MHz": 1.01}, "Zr1": {"Vzz_1e21_V_per_m2": 2.99, "asymmetry": 0.22, "isotope": "91Zr", "quadrupole_coupling_size_MHz": 12.7, "highest_NQR_line_MHz": 3.78}, "Zr2": {"Vzz_1e21_V_per_m2": 0.8, "asymmetry": 0.77, "isotope": "91Zr", "quadrupole_coupling_size_MHz": 3.4, "highest_NQR_line_MHz": 0.934}, "Zr3": {"Vzz_1e21_V_per_m2": -2.16, "asymmetry": 0.95, "isotope": "91Zr", "quadrupole_coupling_size_MHz": 9.18, "highest_NQR_line_MHz": 2.45}, "Zr4": {"Vzz_1e21_V_per_m2": 2.59, "asymmetry": 0.88, "isotope": "91Zr", "quadrupole_coupling_size_MHz": 11.0, "highest_NQR_line_MHz": 2.97}, "Zr5": {"Vzz_1e21_V_per_m2": -3.87, "asymmetry": 0.17, "isotope": "91Zr", "quadrupole_coupling_size_MHz": 16.5, "highest_NQR_line_MHz": 4.92}, "Zr6": {"Vzz_1e21_V_per_m2": -2.12, "asymmetry": 0.92, "isotope": "91Zr", "quadrupole_coupling_size_MHz": 9.04, "highest_NQR_line_MHz": 2.42}, "Zr7": {"Vzz_1e21_V_per_m2": -4.72, "asymmetry": 0.7, "isotope": "91Zr", "quadrupole_coupling_size_MHz": 20.1, "highest_NQR_line_MHz": 5.58}, "Ta": {"Vzz_1e21_V_per_m2": -6.24, "asymmetry": 0.63, "isotope": "181Ta", "quadrupole_coupling_size_MHz": 479, "highest_NQR_line_MHz": 98.2}}}, "ground_state": {"method": "r²SCAN", "program": "dft", "energy_above_hull_meV_per_atom": 93, "magnetic_order": "none"}, "notes_on_the_results": {"notes": ["At Zr1, Zr2, Zr3, Zr4, Zr5, Zr6, Zr7 and Ta, a coarser mesh of k-points may change the gradient by up to a quarter, or by 0.04 × 10²¹ V/m² where it is small.", "Where the asymmetry is near 1, Vzz's sign and axis say little."]}, "run_times": {"this_property": ["r²SCAN single point with electric field gradients, 2 runs (16 atoms): 35 s (500 k-points) and 55 s (240 k-points) on 16 vCPUs."]}}